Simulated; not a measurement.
{"formula": "Li2NiH6", "space_group": "Fm-3m", "property": "Bader charges", "method": {"name": "r²SCAN, with Bader's analysis of the density", "program": "our DFT code", "known_error": "In our tests on over 100 crystals, our DFT code's and VASP's mean charges of an element differed by 0.01 e in the median, and by about 0.3 e at most, in perchlorates, where our DFT code's match a calculation with all the electrons."}, "notes": ["A Bader charge is not an oxidation state: in a salt it's usually smaller, and in an alloy it also counts how the atoms share the space.", "Our own script averages the atoms' charges, and gives any maximum of the density on a bond between two like atoms of a non-metal or metalloid to those atoms.", "The remaining notes are on the crystal's structure and ground state.", "The gap in r²SCAN is typically 20 to 30% too narrow, by our tests."], "values": {"mean_charges_e": {"Li": 0.9, "Ni": 0.2, "H": -0.34}, "mean_basin_volumes_Å3": {"Li": 3.6, "Ni": 11.8, "H": 7.6}}, "structure": {"cell": {"a": 6.371}, "sites": [["Li", "8c", 0.25, 0.25, 0.25], ["Ni", "4a", 0, 0, 0], ["H", "24e", 0.2323, 0, 0]], "relaxed_in": "r²SCAN", "starting_structure": "a calculated one from the Alexandria database"}, "ground_state": {"method": "r²SCAN", "program": "our DFT code", "energy_above_hull_meV_per_atom": 8, "magnetic_order": "none"}, "run_times": {"this_property": ["Our DFT code, r²SCAN single point with Bader charges (9 atoms, 8×8×8 k-mesh): 8 s on 4 vCPUs (Intel Xeon)."]}}